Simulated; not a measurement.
{"formula": "Na2CuF4", "space_group": "P2_1/c", "property": "lattice thermal conductivity", "of": {"temperature_K": 300}, "method": {"name": "the phonons' Boltzmann equation with three-phonon, four-phonon and isotope scattering but none by spins, and wave-like tunnelling between branches, on forces from r²SCAN", "program": "The DFT code, phono3py 4.13 and FourPhonon 1.3, with our own scripts for the force constants", "known_error": "In our test of r²SCAN near 300 K on 7 crystals with such strongly damped phonons, it was typically a factor of 1.4 from the measured value, and mostly too low. None of those was a metal or a magnet, or held hydrogen."}, "notes": ["The conductivity is a mean over directions, for the perfect lattice as it is at 0 K, whether or not that survives to this temperature.", "The force constants were fitted to the forces in 100 randomly displaced supercells, with Born charges found by perturbation theory with PBEsol+U, on the crystal as relaxed in that, with a U of 7 eV on Cu.", "The forces are those of the ferromagnetic state that was calculated, at 0 K. Heat that the spins carry is left out, and so is their scattering of phonons. That scattering would lower the lattice's part, above all where the spins are disordered. In our test at 300 K, MnF₂, MnO and MnTe, and NiO and Fe₂O₃ with a U, came out at 0.7 to 1.4 times their measured conductivities, but Cr₂O₃ at 3.4 times.", "The strongest bonds set the cubic forces' share, which says little of a loosely held atom.", "The carriers' medians are weighted by the heat that each mode carries, and that of the free path needn't be the product of the other two. These medians follow whichever modes still carry the heat, so more scattering can raise them.", "Branches are counted from the lowest at each wavevector.", "The phonons' mesh has 585 wavevectors, and a listed mode's share of the heat is that of all its equivalent wavevectors together. The modes nearest Γ also stand for the longer waves that the mesh misses, so their shares, and those of the lowest frequencies, depend on the mesh. The four-phonon rates are sampled at random, so the lifetime and share of a mode that is scattered mostly that way can be far off.", "Tunnelling between branches is in the conductivity, and is left out of the shares of the heat and of the medians.", "An element's sites are numbered in the order in which the structure lists them.", "The heat capacity and the diffusivity too are the vibrations' alone.", "Wavevectors q are in the reciprocal axes of the conventional cell.", "The remaining notes are on the crystal's structure and ground state.", "r²SCAN can choose the wrong magnetic order, or give one to a crystal that really has none."], "caution": "Some of these results are doubtful; see the notes after them.", "structure": {"cell": {"a": 3.271, "b": 9.197, "c": 5.592, "beta": 92.47}, "sites": [["Na", "4e", 0.4847, 0.1825, 0.5828], ["Cu", "2a", 0, 0, 0], ["F", "4e", 0.0103, 0.6918, 0.6254], ["F", "4e", 0.4243, 0.0503, 0.2354]], "relaxed_in": "r²SCAN", "starting_structure": "a measured one from the Crystallography Open Database"}, "values": {"conductivity_W_per_m_K": 2.3, "conductivity_by_axis_W_per_m_K": {"a": 2.5, "b": 2.1, "c": 2.1}, "principal_conductivities_W_per_m_K": [1.7, 2.1, 3.0], "isotopically_pure_conductivity_W_per_m_K": 2.3, "conductivity_in_100_nm_grains_W_per_m_K": 2.0, "conductivity_by_axis_within_one_100_nm_grain_W_per_m_K": {"a": 2.2, "b": 1.9, "c": 1.9}, "frequency_below_which_heat_is_carried_in_100_nm_grains_cm-1": {"50%": 75, "90%": 232}, "percent_of_heat_by_the_lowest_three_branches_in_100_nm_grains": 58, "lattice_thermal_diffusivity_mm2_per_s": 0.75, "isochoric_heat_capacity_MJ_per_m3_K": 3.03, "heat_carriers": {"median_free_path_nm": 6.4, "median_speed_km_per_s": 2.5, "median_lifetime_ps": 2.3, "percent_of_heat_capacity_that_carries_half_the_heat": 1.4}, "frequency_below_which_heat_is_carried_cm-1": {"50%": 66, "90%": 214}, "percent_of_heat_by_frequency_cm-1": {"0 to 50": 36, "50 to 100": 35, "100 to 150": 12, "150 to 200": 6, "200 to 250": 4, "250 to 300": 3, "over 300": 4}, "percent_of_heat_by_branch": {"1": 20, "2": 23, "3": 21, "4": 6, "5": 6, "6": 2, "7 to 42": 23}, "modes_that_carry_the_most_heat": [{"branch": 3, "at": "q = (0, 0, 1/9)", "equivalent_wavevectors": 2, "frequency_cm-1": 35, "speed_km_per_s": 5.3, "lifetime_ps": 13, "percent_of_heat": 2.9}, {"branch": 3, "at": "q = (1/13, 0, 0)", "equivalent_wavevectors": 2, "frequency_cm-1": 38, "speed_km_per_s": 4.9, "lifetime_ps": 11, "percent_of_heat": 2.7}, {"branch": 1, "at": "q = (0, 1/5, 0)", "equivalent_wavevectors": 2, "frequency_cm-1": 20, "speed_km_per_s": 2.7, "lifetime_ps": 30, "percent_of_heat": 1.9}, {"branch": 3, "at": "q = (1/13, 1/5, 0)", "equivalent_wavevectors": 4, "frequency_cm-1": 53, "speed_km_per_s": 4.9, "lifetime_ps": 4.8, "percent_of_heat": 1.8}, {"branch": 2, "at": "q = (1/13, 0, 0)", "equivalent_wavevectors": 2, "frequency_cm-1": 22, "speed_km_per_s": 2.9, "lifetime_ps": 20, "percent_of_heat": 1.7}, {"branch": 3, "at": "q = (0, 1/5, 1/9)", "equivalent_wavevectors": 4, "frequency_cm-1": 50, "speed_km_per_s": 5.0, "lifetime_ps": 4.6, "percent_of_heat": 1.7}, {"branch": 3, "at": "q = (0, 1/5, 0)", "equivalent_wavevectors": 2, "frequency_cm-1": 34, "speed_km_per_s": 4.6, "lifetime_ps": 8.2, "percent_of_heat": 1.5}, {"branch": 2, "at": "q = (1/13, 0, −1/9)", "equivalent_wavevectors": 2, "frequency_cm-1": 28, "speed_km_per_s": 2.7, "lifetime_ps": 25, "percent_of_heat": 1.5}], "heat_capacity_weighted_anharmonic_linewidth_percent_of_frequency": 5.2, "cubic_forces_at_classical_thermal_displacements_percent_of_harmonic": 25, "four_phonon_percent_of_heat_carrying_phonons_scattering": 16, "tunnelling_percent_of_conductivity": 21}, "ground_state": {"method": "r²SCAN", "program": "dft", "energy_above_hull_meV_per_atom": 0, "magnetic_order": "ferromagnetic", "kind_of_order_is_decided_in_this_method": false}, "notes_on_the_results": {"notes": ["The direction of the lowest principal value lies 36° from c.", "The conductivity would be 17% higher without four-phonon scattering, and 1% lower in the relaxation-time approximation.", "Our own correction for the longest sound waves, which phono3py's mesh samples poorly, gives 10% of the conductivity.", "The grains' walls are taken to scatter every phonon. The conductivity in grains includes 0.48 W/(m K) of tunnelling, which was calculated again with the walls' scattering added to the modes' widths. The values by axis within one grain include tunnelling.", "Tunnelling isn't calculated again for the mean values without four-phonon scattering and with one isotope of each element, but is held at 0.48 W/(m K).", "By the fitted force constants, the lowest optical mode at Γ is 89 cm⁻¹, with 59% of its kinetic energy on Cu and 36% on F (29% on F2); and the lowest mode of the waves that double the cell, at q = (0, 1/2, 0), is 49 cm⁻¹, with 40% of its kinetic energy on F (21% on F1 and 18% on F2), 35% on Cu and 26% on Na. A mode can be low because its atoms are heavy, so these shares needn't show which atom is held most loosely.", "At 300 K its phonons are strongly damped. Heat then also shifts their frequencies, which is left out, and can change the value by a third or more.", "A separate calculation of its harmonic spectrum, by frozen waves, found no imaginary mode at its own wavevectors.", "The remaining notes are on the crystal's structure and ground state.", "Learned potentials relaxed some other structures of this formula and put them higher, and DFT didn't calculate them, so one may still be lower.", "The magnetic order is undecided, since the lowest states are too close to rank with confidence.", "The gap depends on the order: in r²SCAN and on the same k-points, another state, with opposed spins and no net moment, has a gap that is 0.11 eV wider.", "Without a U, the gap in r²SCAN of a compound with moments on an open d shell can be several times too narrow."]}, "run_times": {"this_property": ["Drawing of randomly displaced supercells: 2 s on 4 vCPUs (AMD EPYC).", "r²SCAN single point, 104 runs (spin-polarised): from 11 s (56 atoms, 10 k-points) to 36 s (70 atoms, 12 k-points) on 16 vCPUs (AMD EPYC), summing to 37 min.", "PBEsol+U single point, 4 runs (14 atoms, spin-polarised): from 9 s to 11 s (both of those: 36 k-points, light settings) on 4 vCPUs (AMD EPYC), summing to 42 s.", "PBEsol+U single point (14 atoms, 240 k-points, spin-polarised): 12 s on 16 vCPUs (AMD EPYC).", "PBEsol+U search for the lowest filling of the orbitals, 2 runs (14 atoms, 20 k-points, spin-polarised, light settings): 7 to 21 s each on 4 vCPUs (AMD EPYC).", "PBEsol+U relaxation (14 atoms, 56 k-points, spin-polarised, 5 steps): 11 s on 16 vCPUs (AMD EPYC).", "PBEsol+U single point with band energies, 2 runs (14 atoms, 240 k-points, spin-polarised): 13 s (bands at 30 k-points) and 18 s (bands at 146 k-points) on 16 vCPUs (AMD EPYC).", "PBEsol+U DFPT permittivity and Born charges with their ground state (14 atoms, 56 k-points, further k-points of its own for the field's response, spin-polarised): 24 s on 16 vCPUs (AMD EPYC).", "phono3py and FourPhonon, phonon Boltzmann transport with three-phonon scattering and randomly sampled four-phonon processes, after a fit of force constants to given forces (14 atoms, 585 three-phonon q-points): 11 min on 16 vCPUs (AMD EPYC).", "Together these used 13 vCPU-hours."]}}